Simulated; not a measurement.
{"formula": "La3ZnAlS7", "space_group": "P6_3", "property": "point defect", "of": {"defect": "N on S's site", "site": ["S", "2b", "1/3", "2/3", 0.7827]}, "method": {"name": "r²SCAN supercell at one k-point, searched from several starting structures in PBEsol, corrected for its size, and set against HSE06's band edges", "program": "VASP 6.6.1, with our DFT code for the band edges and the permittivity, and pydefect 0.10.1 for the correction", "known_error": "Twenty-four acceptors' levels were 0.26 eV from measured ones on average, and mostly too deep, and localised holes were up to 0.8 eV too deep; formation energies were 0.5 eV off for Schottky and Frenkel pairs, nearly all in halides, and a like calculation of neutral oxygen vacancies was 0.8 eV off."}, "notes": ["N₂ is taken as no richer than at 1000 K and 1 bar, and all else is at 0 K.", "The remaining notes are on the crystal's structure and ground state.", "The gap in r²SCAN is typically 20 to 30% too narrow, by our tests."], "caution": "Some of these results are doubtful; see the notes after them.", "values": {"host_band_gap_eV": 3.31, "stable_charges": [3, 0, -1], "transition_levels": [{"charges": "+3/0", "above_valence_band_eV": 0.35, "below_conduction_band_eV": 2.96}, {"charges": "0/-1", "above_valence_band_eV": 0.49, "below_conduction_band_eV": 2.82, "kind": "hole localised at the defect"}], "formation_energy_with_fermi_level_at_valence_band_top_eV": {"+3": 2.54, "+2": 3.1, "+1": 4.1, "0": 3.59, "-1": 4.08}, "formation_energy_with_fermi_level_in_mid_gap_eV": 2.43, "growth_for_these_energies": {"favours_the_defect": "most", "chemical_potentials_from_elements_at_0_K_eV": {"N": -1.03, "S": -0.82}, "in_equilibrium_with": ["the phases into which the crystal would decompose, in its place", "N₂ gas at 1000 K and 1 bar", "solid La₂S₃ from the Materials Project", "solid La₉Al₅S₂₁ from the Materials Project", "solid AlN from the Materials Project"]}, "unpaired_electrons": {"+3": 0, "0": 1, "-1": 0}, "capture_of_a_carrier": {"charge_before": 0, "captures": "electron", "zero_phonon_line_eV": 2.82, "relaxation_energy_eV": 0.88, "mean_phonon_energy_meV": 26, "huang_rhys_factor": 33.1, "classical_barrier_to_nonradiative_capture_eV": 1.07, "emission_peak_if_radiative_eV": 1.94, "emission_width_at_300_K_eV": 0.52}}, "structure": {"cell": {"a": 10.277, "c": 6.118}, "sites": [["La", "6c", 0.1377, 0.3752, 0], ["Zn", "2a", 0, 0, 0.0635], ["Al", "2b", "1/3", "2/3", 0.4189], ["S", "2b", "1/3", "2/3", 0.7827], ["S", "6c", 0.0927, 0.2486, 0.5334], ["S", "6c", 0.1037, 0.5831, 0.2723]], "relaxed_in": "r²SCAN", "starting_structure": "a calculated one from the Materials Project"}, "ground_state": {"method": "r²SCAN", "program": "our DFT code", "energy_above_hull_meV_per_atom": 7, "magnetic_order": "none"}, "notes_on_the_results": {"notes": ["Charges from +3 to −1 were calculated, in a supercell of 48 atoms whose images lie 10.3 Å apart. There, at one mean-value k-point, away from Γ, VASP relaxed 20 defect structures with PBEsol, and then, with r²SCAN, the best at each charge that the defect held. A relaxation stops, often at its first step in the second functional, once it is predicted to gain under 4 meV more in the first or 8 meV in the second, and that gain is counted. One that runs out of steps may have up to 50 meV left. The size correction (after Kumagai and Oba) uses a static permittivity of 14.9 to 16.4 by axis. Of three sites it is on the one that is lowest at a charge of −1, by 0.02 and 0.57 eV in PBEsol. Its other charges were started only there, and on another site its levels may differ.", "Aligned by the mean electrostatic potential, HSE06's valence-band top lies 0.37 eV below r²SCAN's, and its conduction-band bottom 0.20 eV above r²SCAN's, whose gap is 2.73 eV with the supercell's settings. Unless it is said below, a deep level stays put while those edges move, so its depth changes by that edge's shift.", "The level (+3/0) takes more than one electron at once (negative U), and there the charge +2 lies 0.21 eV higher and +1 lies 0.86 eV higher. At the level (0/−1) the hole is localised on a single N (one with 1 Al and 3 La neighbours). Its energy is taken from the orbital that it empties, in the distorted cell with that orbital filled, since r²SCAN would spread it out, and moves with the valence-band top from r²SCAN to HSE06.", "At a charge of −1, it has 1 Al at 1.86 Å and 3 La at 2.50 to 2.59 Å, where S had 1 Al at 2.23 Å and 3 La at 2.96 Å. At a charge of +3, it has 2 S at 1.76 to 1.81 Å and 2 La at 2.57 Å, where S had 1 Al at 2.23 Å and 3 La at 2.96 Å (of which 1 La is now 4.98 Å away and 1 Al is now 4.28 Å away), and lies 2.4 Å off the site. At a charge of 0 the defect has the localised hole. 65% of its orbital is on one N, with 6% on one S nearby. The N's bond to Al, of 1.86 Å, hardly changes, and its 3 bonds to La, of 2.50 to 2.59 Å, lengthen by between 0.01 and 1.02 Å. The N moves 0.53 Å relative to those neighbours.", "These energies put the crystal 7 meV per atom above its competing phases of other formulas, which is within the functional's error, so it is taken as level with them, which narrows the chemical potentials' range or fixes them.", "At a charge of 0 the defect can capture an electron from the conduction-band bottom, which frees 2.82 eV. The atoms then move, by 8.0 amu^½ Å in mass-weighted distance, and give 0.88 eV to phonons, so the emission peaks at 1.94 eV. Of that relaxation, 0.20 eV is the correction for the cell's size, mostly for the ions' polarisation beyond it. The motion and its forces are only those within the cell. By the forces that set off that motion, the phonons' mean energy is 26 meV, and so the Huang–Rhys factor is 33. That makes the band 0.36 eV wide at half its height in the cold, and 0.52 eV at 300 K. The two states' parabolas cross 1.1 eV up, which is the classical barrier to capture without light. Any error in HSE06's gap passes into these energies. Stiff modes rule the phonons' mean energy, so the Huang–Rhys factor is a lower bound. The electron is taken from its band's edge, though by this method it first traps itself in this crystal, by 0.34 eV, which would lower the zero-phonon line by as much. In our tests in GaN, this method's emission peaks were 0.15 to 0.9 eV too low.", "Much of the conduction-band bottom lies on La, whose 4f levels r²SCAN misplaces, so the defect's levels are less sure than usual.", "At a charge of +3 it has moved so far that it is really an interstitial beside a vacancy. Only the nearest neighbours are listed, so longer bonds may be left out. HSE06 often makes so wide a gap too narrow, by a few tenths of an eV or, in the widest, by over 2 eV, so levels may lie further from one edge or both than is given, and one just inside the true gap may be missed. The edges' error also passes into the formation energies of charged states, and of those with a shallow or localised carrier.", "The remaining notes are on the crystal's structure and ground state.", "The crystal's relaxation moved far from the starting structure."]}, "run_times": {"this_property": ["Our DFT code, r²SCAN single point (24 atoms, 36 k-points): 20 s on 4 vCPUs (AMD EPYC).", "Our DFT code, HSE06 single point with band energies (24 atoms, 36 k-points, bands at 4 k-points): 4.5 min on 32 vCPUs (AMD EPYC).", "Our DFT code, r²SCAN single point with band energies (24 atoms, 45 k-points, bands at 4 k-points): 27 s on 4 vCPUs (AMD EPYC).", "Our DFT code, r²SCAN DFPT Γ-point phonons, permittivity and Born charges with their ground state (24 atoms, 45 k-points, further k-points of its own for the field's response): 2.3 min on 16 vCPUs (AMD EPYC).", "pydefect, finite-size charge corrections, 30 runs: 2 to 5 s each on 4 vCPUs, summing to 91 s.", "Its runs, timed or not, include those on the perfect crystal, and any on an element, but not those behind its hull of competing phases."]}}